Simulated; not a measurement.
{"formula": "CsAg2SbSe4", "space_group": "I222", "property": "electric field gradients and quadrupole couplings", "method": {"name": "r²SCAN+rVV10", "program": "dft", "known_error": "In our tests on 74 crystals, 83 quadrupole couplings of various elements lay typically 10% from the measured ones, and within 25% four times in five, though small ones can be far off."}, "notes": ["The gradients are for atoms at rest. Vzz is the tensor's principal value of largest size. A coupling is the size of eQVzz/h, for the isotope's tabulated quadrupole moment Q (Stone, IAEA, INDC(NDS)-0833, 2021).", "Spin–orbit coupling is left out, which can move the gradients at and beside Sb. In our tests it moved some heavy elements' by next to nothing, and Bi's in Bi₂Se₃ by over half.", "The remaining notes are on the crystal's structure and ground state.", "r²SCAN+rVV10 puts Cu's and Ag's filled d levels too high, so such a compound's gap is typically 0.6 to 1.1 eV too narrow, and can close."], "values": {"sites": {"Cs": {"Vzz_1e21_V_per_m2": 2.43, "asymmetry": 0.2, "isotope": "133Cs", "quadrupole_coupling_size_MHz": 0.202, "highest_NQR_line_MHz": 0.043}, "Ag": {"Vzz_1e21_V_per_m2": -16.8, "asymmetry": 0.02}, "Sb": {"Vzz_1e21_V_per_m2": 0.36, "asymmetry": 0.05, "Vzz_axis": "along a", "isotope": "121Sb", "quadrupole_coupling_size_MHz": 4.73, "highest_NQR_line_MHz": 1.42}, "Se": {"Vzz_1e21_V_per_m2": 41.7, "asymmetry": 0.62}}}, "structure": {"cell": {"a": 6.934, "b": 8.029, "c": 8.966}, "sites": [["Cs", "2a", 0, 0, 0], ["Ag", "4j", 0, 0.5, 0.1684], ["Sb", "2c", 0, 0, 0.5], ["Se", "8k", 0.2043, 0.1836, 0.3394]], "relaxed_in": "r²SCAN+rVV10", "starting_structure": "a calculated one from the Alexandria database"}, "ground_state": {"method": "r²SCAN+rVV10", "program": "dft", "energy_above_hull_meV_per_atom": 44, "magnetic_order": "none"}, "notes_on_the_results": {"notes": ["By Löwdin's projections, Sb's p orbital along the axis of Vzz holds 0.87 electrons, and the two across it 0.86 each on average. These counts move charge from anions to cations, so they compare only between sites with like neighbours, and to about 0.03 electron. In our tests an imbalance of under 0.2 electron followed the gradient poorly."]}, "run_times": {"this_property": ["r²SCAN+rVV10 single point with electric field gradients (8 atoms, 192 k-points): 32 s on 4 vCPUs (Intel Xeon).", "r²SCAN+rVV10 single point (8 atoms, 192 k-points): 42 s on 4 vCPUs (Intel Xeon).", "Together these used 4.9 vCPU-minutes."]}}